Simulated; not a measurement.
{"formula": "Na2HgSnTe4", "space_group": "C2", "property": "orbital make-up of the electronic states", "method": {"name": "r²SCAN+rVV10, with Löwdin's projections of the states", "program": "our DFT code", "known_error": "In our tests on 61 crystals, our DFT code and VASP agreed within 0.05 eV on a centre and 1 point on a share nine times in ten, but another choice of orbitals often changes a share by 10 to 60% of itself, and typically moves a centre by 0.1 eV, or by 0.3 for an early metal's d and 0.7 for a metal's p."}, "notes": ["Our DFT code projects the states on free atoms' orbitals, made orthogonal by Löwdin's method, and our own script averages over energy, so counts and shares are approximate.", "A shell's centre is the mean energy of the middle 80% of its filled states, over all its element's atoms, and its marks are the means around their 10% and 90% points. Its count includes its share of the bonds, so a formally empty shell has one too.", "Energies are from the valence-band top, and states are counted down to −17 eV. A shell may have gaps between its marks, so its centre is a mean and needn't be a level. Weight in a distant band can pull a mark far out, and the centre too.", "The shares of the highest filled and the lowest empty state are means over any states that are degenerate with them. Those within 0.3 eV can differ, since a flatter band nearby can outweigh that state.", "The rest of the states lies in shells that aren't named, such as most elements' outer s, or in no orbital, as between the atoms. Most metals' empty p shells aren't projected on, so their neighbours' counts and shares take in part of that weight.", "These states are calculated without spin–orbit coupling, which would split Hg 5d, Sn 5p and Te 5p.", "The remaining notes are on the crystal's structure and ground state.", "The crystal's structure is within 0.1 Å of space group I-4.", "The gap in r²SCAN+rVV10 is typically 20 to 30% too narrow, by our tests.", "With spin–orbit coupling a gap in r²SCAN+rVV10 is usually too narrow, so it needn't be nearer the real one than the gap without."], "structure": {"cell": {"a": 10.285, "b": 11.237, "c": 7.289, "beta": 134.94}, "sites": [["Na", "2a", 0, 0, 0], ["Na", "2b", 0, 0.7493, 0.5], ["Hg", "2a", 0, 0.4979, 0], ["Sn", "2b", 0, 0.2484, 0.5], ["Te", "4c", 0.2162, 0.3757, 0.9555], ["Te", "4c", 0.2406, 0.1207, 0.5247]], "relaxed_in": "r²SCAN+rVV10", "starting_structure": "a calculated one, made by putting other elements into a structure from the Materials Project or the Crystallography Open Database and relaxing it with the learned potential PET-OMat"}, "values": {"filled_shells": {"Hg 5d": {"electrons_per_atom": 10.0, "centre_eV": -6.53, "lower_mark_eV": -6.9, "upper_mark_eV": -5.9}, "Sn 5s": {"electrons_per_atom": 1.3, "centre_eV": -7.86, "lower_mark_eV": -11.4, "upper_mark_eV": -5.6}, "Sn 5p": {"electrons_per_atom": 2.2, "centre_eV": null, "lower_mark_eV": null, "upper_mark_eV": -2.0}, "Te 5s": {"electrons_per_atom": 1.8, "centre_eV": -10.51, "lower_mark_eV": -11.4, "upper_mark_eV": -7.2}, "Te 5p": {"electrons_per_atom": 4.7, "centre_eV": -1.62, "lower_mark_eV": -4.3, "upper_mark_eV": -0.5}}, "shares_within_0.3_eV_of_the_valence_band_top_percent": {"Te 5p": 93, "Hg 5d": 3, "Sn 5p": 1, "the rest": 2}, "shares_within_0.3_eV_of_the_conduction_band_bottom_percent": {"Te 5p": 46, "Sn 5s": 19, "Te 5s": 11, "the rest": 23}, "shares_of_the_highest_filled_state_percent": {"Te 5p": 95, "Hg 5d": 3, "the rest": 1}, "shares_of_the_lowest_empty_state_percent": {"Te 5p": 35, "Te 5s": 16, "Sn 5s": 16, "the rest": 32}}, "ground_state": {"method": "r²SCAN+rVV10", "program": "our DFT code", "energy_above_hull_meV_per_atom": 44, "magnetic_order": "none"}, "notes_on_the_results": {"notes": ["Part of Sn 5p lies far down, among the s bands, which pull its lower mark down to −10.6 eV, and can pull its centre too, which comes out at −4.14 eV, so neither is given as a value."]}, "run_times": {"this_property": ["Our DFT code, r²SCAN+rVV10 single point with density of states (8 atoms, 5×5×5 k-mesh, 10×10×10 k-mesh for the density of states): 98 s on 16 vCPUs (Intel Xeon)."]}}